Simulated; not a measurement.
{"formula": "TaN", "space_group": "P-6m2", "property": "phonon-limited electrical resistivity", "method": {"name": "An attempt at harmonic phonons and their coupling to the electrons by linear response in PBEsol, with spin–orbit coupling, and then at the Boltzmann equation, whose result our own script scales to the converged plasma energy", "program": "dft"}, "notes": ["The second relaxation has no spin–orbit coupling.", "It's in PBEsol since the DFT code's linear response in r²SCAN doesn't take spin–orbit coupling.", "The remaining notes are on the crystal's structure and ground state.", "A real form can lie above another if it is made at high pressure or temperature. DFT can also misrank two forms, as r²SCAN puts rutile above anatase, and hcp Co above bcc."], "caution": "Some of these results are doubtful; see the notes after them.", "values": {"resistivity_300K_microohm_cm": null}, "structure": {"cell": {"a": 2.936, "c": 2.885}, "sites": [["Ta", "1a", 0, 0, 0], ["N", "1d", "1/3", "2/3", 0.5]], "relaxed_in": "r²SCAN", "starting_structure": "a measured one from the Crystallography Open Database"}, "ground_state": {"method": "r²SCAN", "program": "dft", "energy_above_hull_meV_per_atom": 22, "magnetic_order": "none"}, "notes_on_the_results": {"notes": ["No value is given. It is a semimetal or a poor metal, with a plasma energy of 0.6 eV in PBEsol, whose few carriers depend too much on the functional and the mesh.", "The run's numbers follow all the same. They may be far off.", "The DFT code relaxed the crystal again in PBEsol, where its volume is 1.3% smaller. Linear response gave its harmonic phonons and their coupling to the electrons, with spin–orbit coupling, on a mesh that stands for a supercell 12 Å wide. The electrons' smearing of 0.4 eV, with which the phonons were calculated, can hide a weak charge-density wave.", "By the Boltzmann equation, phonons give a perfect crystal 30.2 μΩ cm at 300 K, as the inverse of its mean conductivity. It is 31.7 in the plane of a and b, and 27.4 along c.", "Carriers, in PBEsol: a plasma energy of 0.61 eV, 0.04 states per eV per atom at the Fermi level, and a root mean square speed of 0.20 × 10⁶ m/s. The plasma energy is a root mean square over directions. It is 0.611 in the plane of a and b, and 0.598 along c.", "Scattering: λ = 0.03, and λ_tr = 0.05 with each collision counted by how much it turns the current. Half of λ_tr comes from phonons under 63.1 meV. The lifetime, by Drude's formula, is 441 fs.", "In μΩ cm, the resistivity is 1207 λ_tr over the square of the plasma energy in eV, times 0.74 for how fully 300 K excites the phonons, and times 0.24 for the rest: the current favours the states that scatter least, and the bands change within kT of the Fermi level. With only the temperature and the phonons' excitation changed, as in Ziman's formula, it rises by 0.502% per K at 300 K, and falls to 2.9 μΩ cm at 77 K, where that formula errs high. Half of the resistivity at 77 K comes from phonons under 9.8 meV.", "The mean free path, weighted by the current, is 280 nm. A square wire 8 nm wide along the best of three directions at right angles would have 585 μΩ cm, if its walls scatter every electron diffusely. Wires in other directions may differ: in our two tests on cubic metals, they gave up to 7% more in NiAl, and about twice as much in ReO₃.", "By Drude's formula, the resistivity is scaled from the plasma energy on the Fermi surface's mesh to the converged one. The mean free path isn't scaled, and its change with the mesh isn't given. With an eighth of the points on the mesh for the Fermi surface, the resistivity comes out 28% higher, and changes by up to 29% along single directions, and the wire's differs by 14%. That is usually mostly the coarser mesh's own error, and no error bar. The density of states on the mesh for the Fermi surface is 81% above the converged one, so λ is probably about as much too high. The phonons' own mesh wasn't refined. The phonons were calculated directly at only some of the wavevectors that would double the primitive cell, so an instability there could be missed. They are only interpolated at q = (0, 0, 0.5) and q = (0.5, 0, 0.5) in the reciprocal axes of the cell that is given.", "The remaining notes are on the crystal's structure and ground state.", "The crystal lies 22 meV per atom above another structure of this formula, a measured one (COD 2106407) in space group P-62m."], "on_the_method": {"known_error": "In our tests on 16 heavy metals it gave 0.6 to 1.3 times the measured resistivities, and typically 0.85 times. Those runs had passed the checks that this one failed."}}, "run_times": {"this_property": ["PBEsol single point (2 atoms, 8×8×8 k-mesh): 3 s on 4 vCPUs (AMD EPYC).", "PBEsol relaxation, 2 runs (2 atoms): 7 s (17×17×17 k-mesh, 5 steps) and 10 s (23×23×23 k-mesh, 4 steps) on 4 vCPUs (AMD EPYC).", "PBEsol+SOC DFPT electron–phonon coupling with its ground state, Boltzmann resistivity and Eliashberg equations (2 atoms, 2,160 k-points, 80-point q-mesh, 80,000-point fine k- and q-mesh): 4.5 min on 60 vCPUs (AMD EPYC).", "Together these used 4.5 vCPU-hours."]}}